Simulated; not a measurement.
{"formula": "In2Te2Se", "space_group": "Cc", "property": "self-trapping of a carrier as a small polaron", "of": {"carrier": "hole"}, "method": {"name": "r²SCAN+rVV10 supercell at one k-point, searched from several distortions in PBEsol, with the carrier's self-interaction avoided by taking its energy from an orbital of the distorted, neutral cell and its forces from a run with a twentieth of it", "program": "VASP 6.6.1, with our DFT code for the permittivities", "known_error": "In 34 cases in oxides and halides, of which only three were free holes, it agreed with measurement on whether a carrier traps itself."}, "notes": ["A starting distortion around a single atom was calculated for Se and Te, and for no other element.", "Only a few of the crystal's bonds and sites were distorted, so a trap elsewhere isn't ruled out.", "The values leave out spin–orbit coupling.", "The remaining notes are on the crystal's structure and ground state.", "The gap in r²SCAN+rVV10 is typically 20 to 30% too narrow, by our tests.", "With spin–orbit coupling a gap in r²SCAN+rVV10 is usually too narrow, so it needn't be nearer the real one than the gap without."], "values": {"trapping_energy_eV": 0.0}, "structure": {"cell": {"a": 7.445, "b": 12.829, "c": 7.536, "beta": 109.44}, "sites": [["In", "4a", 0, 0.0895, 0], ["In", "4a", 0.046, 0.2575, 0.5094], ["Te", "4a", 0.1494, 0.2773, 0.9034], ["Te", "4a", 0.1939, 0.076, 0.3937], ["Se", "4a", 0.1397, 0.4185, 0.3629]], "relaxed_in": "r²SCAN+rVV10", "starting_structure": "a calculated one, made by putting other elements into a structure from the Materials Project or the Crystallography Open Database and relaxing it with the learned potential PET-OMat"}, "ground_state": {"method": "r²SCAN+rVV10", "program": "our DFT code", "energy_above_hull_meV_per_atom": 11, "magnetic_order": "none"}, "notes_on_the_results": {"notes": ["The supercell has 50 atoms, and its images lie 12.2 Å apart. In that cell, at one mean-value k-point, away from Γ, VASP relaxed five starting distortions with PBEsol, in which none bound the hole, and then the likeliest of them with r²SCAN+rVV10. In r²SCAN+rVV10, at that k-point, the undistorted cell's highest filled orbital is 49% on Se, 44% on Te and 8% on In, counting only what lies within spheres about the atoms.", "No self-trapped hole was found. From the likeliest starting structure it spread too far to count as localised in both functionals, even when the forces that it exerts on the atoms were artificially increased. So the trapping energy is given as 0. A large polaron, wider than the cell, isn't ruled out."]}, "run_times": {"this_property": ["Our DFT code, r²SCAN single point, 2 runs (10 atoms): 18 s (3×3×3 k-mesh) and 29 s (5×5×5 k-mesh) on 4 vCPUs.", "Our DFT code, r²SCAN single point with band energies, 2 runs (10 atoms, 3×3×3 k-mesh): 8 s (bands at 5 k-points) and 52 s (bands at 76 k-points) on 4 vCPUs.", "Our DFT code, r²SCAN DFPT Γ-point phonons, permittivity and Born charges with their ground state (10 atoms, 84 k-points, 135-point k-mesh for the density and further k-points of its own for the field's response): 7.0 min on 4 vCPUs (AMD EPYC).", "pydefect, finite-size charge corrections: 2 s on 4 vCPUs (AMD EPYC)."]}}